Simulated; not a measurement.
{"formula": "Mg2Pd2Ga", "space_group": "C2/c", "property": "electric field gradients and quadrupole couplings", "method": {"name": "r²SCAN", "program": "our DFT code", "known_error": "In our tests on 74 crystals, 83 quadrupole couplings of various elements lay typically 10% from the measured ones, and within 25% four times in five, though small ones can be far off."}, "notes": ["The gradients are for atoms at rest. Vzz is the tensor's principal value of largest size. A coupling is the size of eQVzz/h, for the isotope's tabulated quadrupole moment Q (Stone, IAEA, INDC(NDS)-0833, 2021).", "The gradient at Pd is what is left of large parts that cancel. In our repeats of gradients over 0.3 × 10²¹ V/m² that passed our other checks, our DFT code's and VASP's sizes differed by over a quarter at 3 of 36 sites of Pd and 12 of 55 of Pt."], "caution": "Some of these results are doubtful; see the notes after them.", "structure": {"cell": {"a": 9.692, "b": 5.177, "c": 7.149, "beta": 105.99}, "sites": [["Mg", "8f", 0.1586, 0.1384, 0.1519], ["Pd", "8f", 0.1256, 0.3617, 0.4969], ["Ga", "4e", 0, 0.6881, 0.25]], "relaxed_in": "r²SCAN", "starting_structure": "a guess, made by putting other elements into another crystal's structure, and relaxing or resizing it with learned potentials"}, "values": {"sites": {"Mg": {"Vzz_1e21_V_per_m2": 1.22, "asymmetry": 0.66, "isotope": "25Mg", "quadrupole_coupling_size_MHz": 5.87, "highest_NQR_line_MHz": 1.64}, "Pd": {"Vzz_1e21_V_per_m2": -12.1, "asymmetry": 0.33, "isotope": "105Pd", "quadrupole_coupling_size_MHz": 193, "highest_NQR_line_MHz": 56.8}, "Ga": {"Vzz_1e21_V_per_m2": -8.4, "asymmetry": 0.2, "Vzz_axis": "at 16° to its shortest bond (to Pd)", "isotope": "69Ga", "quadrupole_coupling_size_MHz": 34.7, "highest_NQR_line_MHz": 17.5}}}, "ground_state": {"method": "r²SCAN", "program": "our DFT code", "energy_above_hull_meV_per_atom": 38, "magnetic_order": "none"}, "notes_on_the_results": {"notes": ["By Löwdin's projections, Ga's p orbital along the axis of Vzz holds 0.99 electrons, and the two across it 0.94 each on average. These counts move charge from anions to cations, so they compare only between sites with like neighbours, and to about 0.03 electron. In our tests an imbalance of under 0.2 electron followed the gradient poorly.", "At Mg and Pd, a coarser mesh of k-points may change the gradient by up to a quarter, or by 0.04 × 10²¹ V/m² where it is small.", "The remaining notes are on the crystal's structure and ground state.", "Another structure of this formula, one from Alexandria in space group Immm, lies 9 meV per atom below the crystal."]}, "run_times": {"this_property": ["Our DFT code, r²SCAN single point with electric field gradients, 2 runs (10 atoms): 28 s (1,152 k-points) and 47 s (2,400 k-points) on 16 vCPUs (Intel Xeon).", "Our DFT code, r²SCAN single point (10 atoms, 480 k-points): 17 s on 16 vCPUs (AMD EPYC).", "Together these used 25 vCPU-minutes."]}}